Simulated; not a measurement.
{"formula": "C8H40N4O16P4", "space_group": "P2_1/c", "property": "orbital make-up of the electronic states", "method": {"name": "r²SCAN+rVV10, with Löwdin's projections of the states", "program": "our DFT code", "known_error": "In our tests on 61 crystals, our DFT code and VASP agreed within 0.05 eV on a centre and 1 point on a share nine times in ten, but another choice of orbitals often changes a share by 10 to 60% of itself, and typically moves a centre by 0.1 eV, or by 0.3 for an early metal's d and 0.7 for a metal's p."}, "notes": ["Our DFT code projects the states on free atoms' orbitals, made orthogonal by Löwdin's method, and our own script averages over energy, so counts and shares are approximate.", "A shell's centre is the mean energy of the middle 80% of its filled states, over all its element's atoms, and its marks are the means around their 10% and 90% points. Its count includes its share of the bonds, so a formally empty shell has one too.", "Energies are from the valence-band top, and states are counted down to −12 eV. A shell may have gaps between its marks, so its centre is a mean and needn't be a level. Weight in a distant band can pull a mark far out, and the centre too.", "The shares of the highest filled and the lowest empty state are means over any states that are degenerate with them. Those within 0.3 eV can differ, since a flatter band nearby can outweigh that state.", "The remaining notes are on the crystal's structure and ground state.", "The gap in r²SCAN+rVV10 is typically 20 to 30% too narrow, by our tests."], "caution": "Some of these results are doubtful; see the notes after them.", "values": {"filled_shells": {"C 2p": {"electrons_per_atom": 3.2, "centre_eV": -4.09, "lower_mark_eV": -6.9, "upper_mark_eV": -2.6}, "H 1s": {"electrons_per_atom": 0.6, "centre_eV": -5.17, "lower_mark_eV": -10.0, "upper_mark_eV": -2.8}, "P 3p": {"electrons_per_atom": 1.1, "centre_eV": -4.85, "lower_mark_eV": -7.6, "upper_mark_eV": -2.2}, "O 2p": {"electrons_per_atom": 5.0, "centre_eV": -2.5, "lower_mark_eV": -7.0, "upper_mark_eV": -0.2}, "N 2p": {"electrons_per_atom": 3.5, "centre_eV": -6.11, "lower_mark_eV": -9.4, "upper_mark_eV": -2.5}}, "shares_within_0.3_eV_of_the_valence_band_top_percent": {"O 2p": 97, "N 2p": 1, "C 2p": 1, "the rest": 1}, "shares_within_0.3_eV_of_the_conduction_band_bottom_percent": {"H 1s": 43, "C 2p": 7, "O 2p": 2, "N 2p": 2, "the rest": 46}, "shares_of_the_highest_filled_state_percent": {"O 2p": 96, "N 2p": 2, "H 1s": 1, "C 2p": 1, "the rest": 1}, "shares_of_the_lowest_empty_state_percent": {"H 1s": 45, "C 2p": 4, "N 2p": 2, "O 2p": 1, "the rest": 47}}, "structure": {"cell": {"a": 6.754, "b": 9.06, "c": 9.445, "beta": 92.67}, "sites": [["C", "4e", 0.2064, 0.1433, 0.7468], ["C", "4e", 0.273, 0.1118, 0.355], ["H", "2a", 0, 0, 0], ["H", "2b", 0.5, 0, 0], ["H", "4e", 0.0499, 0.1484, 0.7689], ["H", "4e", 0.1216, 0.1115, 0.3903], ["H", "4e", 0.1907, 0.157, 0.1472], ["H", "4e", 0.2269, 0.079, 0.6513], ["H", "4e", 0.2607, 0.7048, 0.1865], ["H", "4e", 0.29, 0.0939, 0.8355], ["H", "4e", 0.3194, 0.0002, 0.3294], ["H", "4e", 0.3737, 0.1584, 0.4365], ["H", "4e", 0.4252, 0.2091, 0.1929], ["P", "4e", 0.2449, 0.6803, 0.4806], ["O", "4e", 0.0328, 0.6193, 0.4524], ["O", "4e", 0.231, 0.6827, 0.0829], ["O", "4e", 0.3313, 0.7336, 0.3448], ["O", "4e", 0.3716, 0.5623, 0.5593], ["N", "4e", 0.2801, 0.2048, 0.2262]], "relaxed_in": "r²SCAN+rVV10", "starting_structure": "a calculated one from the Materials Project"}, "ground_state": {"method": "r²SCAN+rVV10", "program": "our DFT code", "energy_above_hull_meV_per_atom": 60, "magnetic_order": "none"}, "notes_on_the_results": {"notes": ["What a shell has below the lowest energy that is counted, as in the 2s bands of N, O and F, is left out, so its count can be short. That limit may run through a band here, so the marks and centres of H 1s may depend on it.", "The rest of the states lies in shells that aren't named, such as most elements' outer s, or in no orbital, as between the atoms. At the conduction-band bottom it is so large that the named shells are a poor description."]}, "run_times": {"this_property": ["Our DFT code, r²SCAN+rVV10 single point with density of states (72 atoms, 36 k-points, 324-point k-mesh for the density of states): 1.7 min on 16 vCPUs (AMD EPYC)."]}}